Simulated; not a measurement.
{"formula": "HgBeTe2", "space_group": "I-42d", "property": "point defect", "of": {"defect": "Te on Hg's site"}, "method": {"name": "DD-RSH-CAM supercell at one k-point, with the atoms held where r²SCAN+rVV10 left them after a search in PBEsol, and corrected for its size", "program": "VASP 6.6.1, with our DFT code for the band gap and the permittivities, and pydefect 0.10.1 for the correction", "known_error": "This sort of defect wasn't checked systematically, but donors' levels deeper than 0.1 eV were 0.4 eV from measured ones on average, and anion vacancies' 0.2 eV."}, "notes": ["Charges from +4 to −2 were calculated, in a supercell of 48 atoms whose images lie 11.3 Å apart. There, at one mean-value k-point, away from Γ, VASP relaxed 24 defect structures with PBEsol, and then, with r²SCAN+rVV10, the best at each charge that the defect held. A relaxation stops, often at its first step in the second functional, once it is predicted to gain under 4 meV more in the first or 8 meV in the second, and that gain is counted. One that runs out of steps may have up to 50 meV left. The size correction (after Kumagai and Oba) uses a static permittivity of 14.5 to 15.0 by axis.", "Only the nearest neighbours are listed, so longer bonds may be left out.", "The remaining notes are on the crystal's structure and ground state.", "The gap in r²SCAN+rVV10 is typically 20 to 30% too narrow, by our tests.", "With spin–orbit coupling a gap in r²SCAN+rVV10 is usually too narrow, so it needn't be nearer the real one than the gap without."], "caution": "Some of these results are doubtful; see the notes after them.", "values": {"host_band_gap_eV": 2.12, "stable_charges": [2, 1, 0, -1, -2], "transition_levels": [{"charges": "+2/+1", "above_valence_band_eV": 0.15, "below_conduction_band_eV": 1.98}, {"charges": "+1/0", "above_valence_band_eV": 0.46, "below_conduction_band_eV": 1.66}, {"charges": "0/-1", "above_valence_band_eV": 1.47, "below_conduction_band_eV": 0.65}, {"charges": "-1/-2", "above_valence_band_eV": 1.57, "below_conduction_band_eV": 0.56}]}, "structure": {"cell": {"a": 6.127, "c": 11.804}, "sites": [["Hg", "4a", 0, 0, 0], ["Be", "4b", 0, 0, 0.5], ["Te", "8d", 0.3021, 0.25, 0.125]], "relaxed_in": "r²SCAN+rVV10", "starting_structure": "a calculated one from the Alexandria database"}, "ground_state": {"method": "r²SCAN+rVV10", "program": "our DFT code", "energy_above_hull_meV_per_atom": 13, "magnetic_order": "none"}, "notes_on_the_results": {"notes": ["VASP then ran DD-RSH-CAM on five of the defect's structures and on the perfect cell, with the atoms held. Those are the states that were stable in r²SCAN or might become so, and the hybrid hasn't tested any other charge. The valence-band top is the perfect cell's highest level, moved by r²SCAN's step from its k-point to the true top, and the gap of 2.1 eV is DD-RSH-CAM's by our DFT code. These values leave out spin–orbit coupling, which narrows the ground state's gap by 0.27 eV. DD-RSH-CAM's share of exact exchange falls from 100% at short range to 11% at long range, which is the inverse of the crystal's electronic permittivity, and is half way between at 0.4 Å.", "As the Fermi level rises through the gap, the defect's charge goes from +2 to +1, then 0, then −1, then −2. (+2/+1) lies 0.15 eV above the valence-band top and 1.98 eV below the conduction-band bottom. (+1/0) lies 0.46 eV above the valence-band top and 1.66 eV below the conduction-band bottom. (0/−1) lies 1.47 eV above the valence-band top and 0.65 eV below the conduction-band bottom. (−1/−2) lies 1.57 eV above the valence-band top and 0.56 eV below the conduction-band bottom.", "Counting from the valence-band top, the study from r²SCAN+rVV10's energies, in HSE06's gap of 1.9 eV, has (+2/+1) at 0.09 eV; (+1/0) at 0.44 eV; (0/−1) at 1.33 eV; (−1/−2) at 1.42 eV. That puts (+2/+1) 1.81 eV, (+1/0) 1.46 eV, (0/−1) 0.57 eV and (−1/−2) 0.49 eV below HSE06's conduction-band bottom.", "At a charge of +2, it has 4 Te at 2.95 to 3.01 Å, where Hg had 4 Te at 2.82 Å. At a charge of +1, with one unpaired electron and 85% of the atoms' spin on two Te, it has 4 Te at 2.88 to 3.35 Å, where Hg had 4 Te at 2.82 Å, and lies 0.6 Å off the site. At a charge of 0, it has 3 Te at 2.81 to 2.96 Å, where Hg had 4 Te at 2.82 Å (of which 1 Te is now 3.61 Å away), and lies 0.9 Å off the site. At a charge of −1, with one unpaired electron and 81% of the atoms' spin on two Te, it has 3 Te at 2.88 to 3.24 Å and 1 Hg at 3.48 Å, where Hg had 4 Te at 2.82 Å (of which 1 Te is now 3.60 Å away), and lies 1.1 Å off the site. At a charge of −2, it has 2 Te at 2.72 to 3.17 Å and 1 Hg at 2.82 Å, where Hg had 4 Te at 2.82 Å (of which 2 Te are now 3.49 to 3.69 Å away), and lies 1.4 Å off the site, and one Te atom has moved 1.0 Å away from the defect's site.", "That near the valence-band top, and at so high a charge, (+2/+1) may not lie in the gap at all, given the error of the correction for the cell's size.", "The charge −1 is stable by only 0.05 eV, which is within this method's error, so it may not be stable at all."]}, "run_times": {"this_property": ["Our DFT code, r²SCAN DFPT permittivity and Born charges with their ground state (8 atoms, 5×5×5 k-mesh, 7×7×7 k-mesh for the density and further k-points of its own for the field's response): 41 s on 16 vCPUs (AMD EPYC).", "Our DFT code, RPA@r²SCAN dielectric matrix at one q-point with its ground state (8 atoms, 4 k-points, 924 empty bands, 150 eV screening cutoff): 22 s on 16 vCPUs (AMD EPYC).", "Our DFT code, DD-RSH-CAM single point (8 atoms, 75 k-points): 51 s on 16 vCPUs (AMD EPYC).", "Our DFT code, DD-RSH-CAM's screened stand-in single point with band energies (8 atoms, 75 k-points, bands at 3 k-points): 77 s on 16 vCPUs (AMD EPYC).", "Our DFT code, r²SCAN single point, 2 runs (8 atoms): 9 s (75 k-points) and 15 s (200 k-points) on 4 vCPUs (AMD EPYC).", "Our DFT code, r²SCAN single point with band energies, 3 runs (8 atoms): from 8 s (5×5×5 k-mesh, bands at 4 k-points) to 14 s (75 k-points, bands at 19 k-points) on 4 vCPUs (AMD EPYC), summing to 36 s.", "Our DFT code, HSE06 single point with band energies (8 atoms, 75 k-points, bands at 3 k-points): 49 s on 16 vCPUs (AMD EPYC).", "Our DFT code, r²SCAN DFPT Γ-point phonons, permittivity and Born charges with their ground state (8 atoms, 5×5×5 k-mesh, 7×7×7 k-mesh for the density and further k-points of its own for the field's response): 84 s on 16 vCPUs (AMD EPYC).", "pydefect, finite-size charge corrections, 27 runs: 2 to 4 s each on 4 vCPUs, summing to 59 s.", "Its runs, timed or not, include those on the perfect crystal, and the semilocal search for the defect's structures."]}}